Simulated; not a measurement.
{"formula": "Ag3SnCl8", "space_group": "C222", "property": "magnetic ground state among collinear orders", "method": {"name": "r²SCAN+rVV10", "program": "dft", "known_error": "On oxides and halides that come out as metals without a U in our tests, it told rightly whether a magnet has a net moment or is an antiferromagnet in 25 of 44, and gave moments to 32 of 38 that have no magnetic order. Its competing phases and elements may have used any of our builds. Put on one zero, their energies agreed within 0.13 meV per atom in nine of ten, but about one magnetic run in fifty ended in another state."}, "notes": ["The moments are spins alone, and a site's is that within a sphere whose radius is about 0.4 of its atom's shortest bond.", "A label such as Ag1 counts that element's sites, in the structure's order.", "The values with spin–orbit coupling rest on a further run, with no atom moved and the spins started along c. All the others leave it out.", "Without a U, r²SCAN+rVV10 can turn an insulating oxide or halide with moments into a metal.", "r²SCAN+rVV10 can give a metal moments that are too large, or that the real one lacks, and can choose the wrong order."], "caution": "Some of these results are doubtful; see the notes after them.", "structure": {"cell": {"a": 7.055, "b": 11.012, "c": 7.614}, "sites": [["Ag", "2a", 0, 0, 0], ["Ag", "4k", 0.25, 0.25, 0.7632], ["Sn", "2d", 0, 0, 0.5], ["Cl", "4g", 0, 0.2352, 0], ["Cl", "4h", 0, 0.2259, 0.5], ["Cl", "8l", 0.25, -0.0026, 0.7218]], "relaxed_in": "r²SCAN+rVV10", "starting_structure": "a calculated one from the Alexandria database"}, "values": {"magnetic_order": "ferromagnetic", "kind_of_order_is_decided_in_this_method": true, "net_moment_μB_per_formula_unit": 0.23, "magnetisation_T": 0.009, "site_moments_μB": {"Ag1": 0.1, "Cl1": 0.03}, "spin_polarisation_at_fermi_level_percent": -60, "with_spin_orbit": {"net_spin_moment_μB_per_formula_unit": 0.34}, "without_it_on_the_same_k_points": {"net_spin_moment_μB_per_formula_unit": 0.35}, "list_of_orders": [{"order": "parallel spins", "energy_meV_per_magnetic_atom": 0}, {"order": "no moments", "energy_meV_per_magnetic_atom": 6.6}]}, "ground_state": {"method": "r²SCAN+rVV10", "program": "dft", "energy_above_hull_meV_per_atom": 13}, "notes_on_the_results": {"notes": ["By their coarse meshes of k-points, the list's energies can be several meV off.", "The polarisation is averaged over about 0.1 eV, and is negative since it favours the minority spin.", "This is the lowest state found from seven collinear starts. The list's distances and energies, per magnetic atom, are from rougher runs with fewer k-points, on the structure relaxed from parallel spins. With the two compared states relaxed and with the full k-points, the best other state lies 4.3 meV per magnetic atom higher. The atoms that count as magnetic here are 1/3 of the Ag.", "The ground state's Fermi level lies about 0.6 eV below a gap of about 1.2 eV, with 1 hole between them for every 12 atoms."]}}